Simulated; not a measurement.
{"material": "amorphous SiO₂/largely crystalline HfO₂ with an oxide layer of 50% Po and 50% Y, at 3.6×10¹⁴ cations/cm²", "family": "thinner and thicker dipole layers between amorphous silica and largely crystalline hafnia", "design": {"dopant": "Y", "codopant": "Po", "share": 50, "cations": 4}, "added_cations_1e14_per_cm2": {"Po": 1.81, "Y": 1.81}, "method": "Learned potentials made this structure. NEP89 quenched the two films, and PET-MAD relaxed them, and then, with every mass set to 25 u, melted the middle of the stack at 5000 K, held it at 3200 K for 4.5 ps, cooled it to 1400 K in 9 ps and then to 100 K, and relaxed it. r²SCAN at 500 eV (PAW, Γ point, dipole correction) then relaxed it for up to 12 steps, towards 0.12 eV/Å. Atoms tagged 0 stayed where the potentials put them, and those tagged 2 moved as one body. The undoped stacks' and crystalline oxides' values were calculated beforehand in the DFT code, with the same PAW files. A threshold shift is the vacuum step of a blank, which is the same stack with a layer of HfO₂, less this stack's. The blank's layer has as many cations as this one. What HSE06 adds to the blank is taken from a blank with eight. No cell was tested for whether bonds still join the silica to the hafnia.", "check_against_measurements": "At this dose the method failed its check. With La, Al and Y, mean shifts from the blank were 0.165 V off, where predicting no shift gives 0.166, though the three came out in the measured order. From the stack with no layer, which wasn't the check's zero, they were 0.05 V off. The measured values were interpolated or scaled from other doses, and the other elements and quantities are unchecked at this one. No measured shift was compared for Po. Measured with Y alone, in other stacks: −0.14 V for 0.1 nm of its oxide, and −0.22 V for 0.7 nm (Zheng et al., IEEE Transactions on Electron Devices, 2022).", "limits": "There is no silicon channel, gate metal or fixed charge, and the layer was put at the interface by hand. The potentials have no explicit long-range electrostatics. PET-MAD's energies favour large dipoles more than r²SCAN's do, so it probably exaggerates differences between layers. The slab's free faces can set its gap. The melt's height is fixed by an assumed volume for each oxide, which the added thickness mostly repeats.", "note": "This is one small glass. Its step scatters from glass to glass by 0.6 to 1.2 V, depending on the layer, so only the mean of many is a prediction. A state's shares are as the DFT code divides it among the atoms, and another division would give other shares.", "zero_of_the_shifts": "The blank only adds HfO₂ to HfO₂, which should shift nothing, yet its vacuum step lies 0.21 ± 0.05 V from that of the stack with no layer, for an unknown cause. So the zero of these shifts is unsure by about that much, and those from the blank were mostly more negative than the measured ones.", "threshold_shift_of_all_cells_V": {"mean": -0.517, "standard_error": 0.073, "cells": 127, "mean_from_the_stack_with_no_layer": -0.297}, "r2SCAN": {"vacuum_step_hafnia_less_silica_eV": -0.845, "slab_gap_eV": 3.332, "highest_filled_state_shares": {"O": 0.96, "Si": 0.0, "Hf": 0.04, "Y": 0.0, "Po": 0.0}, "lowest_empty_state_shares": {"O": 0.5, "Si": 0.01, "Hf": 0.09, "Y": 0.01, "Po": 0.39}, "threshold_shift_V": -0.618, "largest_force_left_eV_per_angstrom": 0.254, "dopants": {"Po": {"effective_coordination_number": 3.23, "oxygen_bond_angstrom": 2.027, "share_of_its_oxygens_on_Si": 0.14, "share_of_its_oxygens_on_Hf": 1.0}, "Y": {"effective_coordination_number": 4.67, "oxygen_bond_angstrom": 2.239, "share_of_its_oxygens_on_Si": 0.38, "share_of_its_oxygens_on_Hf": 0.62}}, "Si_O_Si_bridges": 43, "oxygens_on_one_Si": 10, "O_O_bonds": 0}, "structure_from_the_learned_potentials": {"cell_angstrom": [10.5, 10.5, 28.0], "elements": "O Si O Si O O Si Si O Si O Si O O O O Si O O O O Si Si O O O Si O O O O O Si O O O O Si O O O O Si O O Si Si Si O O O Si O O Si O O O O O O Si Si O O O O O Si Si Si Si O O O O O Hf O Hf O Hf O O O O Hf O O O Hf O O O Hf Hf O O O O O Hf O O O Hf O O O O O Hf Hf Hf Hf Hf Hf O O Hf O O O O Hf Hf O Hf O O Hf O Hf O O O O Hf Hf Hf O O O O O Y O O Y Po Po O O O O", "tags": "11000111100000111010100001100110101010001001010000001100100111111111110012121112111122121221121111122122122212211212212221221212222211112212121111111111111", "positions_angstrom": [[0.264, 1.091, 12.018], [6.83, 2.258, 11.141], [5.775, 4.204, 5.492], [0.482, 7.724, 6.135], [7.397, 4.171, 7.502], [2.874, 3.646, 9.888], [5.436, 10.212, 10.852], [3.237, 2.955, 17.06], [6.184, 3.403, 12.098], [7.151, 4.893, 6.055], [1.87, 5.605, 8.371], [2.647, 4.184, 8.381], [4.549, 8.046, 6.393], [10.038, 4.964, 7.367], [6.863, 2.564, 9.57], [6.846, 5.205, 10.386], [6.491, 6.609, 9.685], [0.224, 9.252, 5.591], [7.779, 7.559, 9.445], [6.677, 8.81, 7.506], [5.726, 1.14, 11.509], [1.114, 0.074, 6.044], [10.056, 5.0, 5.736], [2.691, 8.866, 8.296], [0.391, 0.531, 7.412], [1.781, 5.154, 11.706], [3.085, 4.229, 11.386], [0.072, 7.45, 7.711], [1.223, 1.496, 5.262], [10.318, 5.851, 9.925], [8.309, 1.906, 11.635], [8.544, 4.627, 5.231], [2.878, 9.244, 9.83], [0.797, 4.043, 5.255], [3.262, 3.08, 12.484], [3.434, 2.932, 5.547], [6.8, 9.935, 9.994], [5.918, 7.465, 7.024], [4.088, 4.281, 7.646], [10.306, 6.548, 5.253], [4.056, 7.22, 13.26], [8.363, 1.619, 7.597], [0.286, 5.98, 8.391], [0.575, 5.094, 15.833], [2.669, 10.062, 6.097], [6.036, 5.006, 11.804], [9.507, 0.617, 8.219], [7.537, 9.067, 8.852], [5.611, 6.534, 8.317], [2.092, 7.518, 6.083], [8.942, 9.605, 8.324], [4.738, 3.371, 6.449], [10.258, 3.561, 11.187], [9.878, 1.354, 9.612], [7.131, 2.637, 7.986], [1.788, 3.089, 7.509], [10.011, 5.959, 12.549], [5.706, 2.26, 7.22], [6.842, 6.506, 6.087], [6.588, 5.856, 13.003], [4.196, 10.204, 9.832], [9.822, 2.008, 11.07], [4.385, 7.729, 11.786], [5.614, 7.34, 10.817], [4.418, 5.169, 11.475], [3.107, 7.944, 10.793], [4.969, 9.281, 12.109], [1.603, 10.016, 10.436], [1.043, 10.121, 11.961], [0.177, 5.132, 11.344], [1.808, 2.898, 5.871], [3.081, 8.616, 6.731], [1.88, 10.249, 19.204], [2.022, 9.103, 22.765], [7.942, 10.107, 16.842], [5.522, 9.1, 22.761], [7.685, 7.754, 17.794], [1.041, 8.095, 18.977], [6.048, 1.288, 16.662], [3.772, 2.703, 22.327], [6.981, 5.303, 16.747], [3.66, 10.245, 18.172], [3.677, 9.797, 16.356], [3.287, 2.825, 15.42], [3.775, 4.173, 20.936], [7.274, 4.171, 20.945], [6.356, 3.356, 16.732], [2.03, 6.66, 22.709], [3.771, 6.36, 16.203], [0.271, 4.176, 20.948], [7.271, 2.698, 22.331], [6.006, 8.694, 14.969], [5.421, 5.691, 19.049], [9.021, 6.659, 22.716], [3.626, 6.092, 18.241], [9.22, 8.48, 16.739], [2.13, 10.153, 13.138], [1.537, 7.358, 14.465], [2.986, 8.053, 18.38], [2.025, 3.851, 22.757], [7.276, 1.446, 20.745], [6.683, 0.022, 15.261], [3.78, 6.701, 20.751], [0.264, 1.45, 20.75], [9.115, 5.258, 19.064], [5.524, 5.29, 21.233], [0.269, 9.421, 20.951], [7.275, 6.699, 20.754], [0.16, 9.452, 17.774], [3.77, 9.421, 20.944], [9.02, 3.85, 22.765], [7.281, 0.853, 18.41], [0.391, 4.899, 17.901], [3.773, 7.952, 22.338], [0.37, 1.094, 18.462], [0.272, 7.954, 22.344], [9.022, 5.291, 21.241], [1.808, 5.845, 19.124], [5.523, 1.407, 22.697], [7.272, 7.951, 22.341], [3.771, 1.446, 20.745], [5.946, 3.548, 14.781], [7.274, 9.418, 20.947], [5.523, 6.657, 22.71], [10.215, 7.604, 13.676], [0.27, 2.703, 22.335], [10.243, 1.369, 16.549], [5.523, 0.035, 21.228], [0.274, 6.702, 20.759], [9.02, 9.102, 22.769], [2.02, 0.038, 21.234], [5.519, 3.849, 22.758], [7.376, 6.072, 18.584], [5.493, 0.017, 19.029], [5.029, 0.649, 14.166], [7.661, 2.732, 18.067], [2.02, 1.411, 22.702], [9.02, 0.038, 21.235], [4.564, 2.505, 13.888], [2.025, 5.292, 21.235], [8.235, 0.847, 14.312], [9.018, 1.408, 22.708], [9.086, 0.376, 19.163], [2.458, 4.364, 17.382], [8.717, 7.307, 15.022], [6.581, 6.623, 14.949], [10.486, 7.034, 17.648], [2.676, 1.597, 17.738], [3.757, 9.222, 14.318], [10.228, 0.846, 14.656], [2.334, 5.54, 14.911], [0.287, 3.048, 18.41], [4.664, 3.426, 17.678], [10.43, 8.968, 12.255], [10.138, 9.355, 15.005]]}, "structure_after_r2SCAN": {"cell_angstrom": [10.5, 10.5, 28.0], "elements": "O Si O Si O O Si Si O Si O Si O O O O Si O O O O Si Si O O O Si O O O O O Si O O O O Si O O O O Si O O Si Si Si O O O Si O O Si O O O O O O Si Si O O O O O Si Si Si Si O O O O O Hf O Hf O Hf O O O O Hf O O O Hf O O O Hf Hf O O O O O Hf O O O Hf O O O O O Hf Hf Hf Hf Hf Hf O O Hf O O O O Hf Hf O Hf O O Hf O Hf O O O O Hf Hf Hf O O O O O Y O O Y Po Po O O O O", "tags": "11000111100000111010100001100110101010001001010000001100100111111111110012121112111122121221121111122122122212211212212221221212222211112212121111111111111", "positions_angstrom": [[0.259, 1.12, 12.006], [6.84, 2.274, 11.15], [5.775, 4.204, 5.492], [0.482, 7.724, 6.135], [7.397, 4.171, 7.502], [2.869, 3.656, 9.887], [5.407, 10.253, 10.832], [2.815, 3.092, 17.059], [6.267, 3.421, 12.136], [7.151, 4.893, 6.055], [1.87, 5.605, 8.371], [2.647, 4.184, 8.381], [4.549, 8.046, 6.393], [10.038, 4.964, 7.367], [6.882, 2.58, 9.573], [6.811, 5.2, 10.362], [6.473, 6.616, 9.693], [0.224, 9.252, 5.591], [7.766, 7.568, 9.468], [6.677, 8.81, 7.506], [5.712, 1.179, 11.472], [1.114, 0.074, 6.044], [10.056, 5.0, 5.736], [2.691, 8.866, 8.296], [0.391, 0.531, 7.412], [1.756, 5.208, 11.674], [3.04, 4.256, 11.38], [0.072, 7.45, 7.711], [1.223, 1.496, 5.262], [10.294, 5.87, 9.919], [8.32, 1.882, 11.624], [8.544, 4.627, 5.231], [2.83, 9.238, 9.848], [0.797, 4.043, 5.255], [3.094, 3.075, 12.467], [3.434, 2.932, 5.547], [6.753, 9.948, 9.951], [5.918, 7.465, 7.024], [4.088, 4.281, 7.646], [10.306, 6.548, 5.253], [4.147, 7.264, 13.313], [8.363, 1.619, 7.597], [0.286, 5.98, 8.391], [0.094, 5.35, 15.847], [2.669, 10.062, 6.097], [6.046, 4.995, 11.806], [9.507, 0.617, 8.219], [7.537, 9.067, 8.852], [5.611, 6.534, 8.317], [2.092, 7.518, 6.083], [8.942, 9.605, 8.324], [4.738, 3.371, 6.449], [10.238, 3.594, 11.197], [9.892, 1.381, 9.595], [7.131, 2.637, 7.986], [1.788, 3.089, 7.509], [9.975, 5.993, 12.565], [5.706, 2.26, 7.22], [6.842, 6.506, 6.087], [6.65, 5.914, 12.93], [4.114, 10.246, 9.876], [9.824, 2.036, 11.054], [4.412, 7.793, 11.822], [5.569, 7.334, 10.805], [4.413, 5.115, 11.539], [3.106, 7.977, 10.855], [5.016, 9.32, 12.109], [1.494, 9.929, 10.43], [0.94, 10.105, 11.956], [0.148, 5.174, 11.35], [1.808, 2.898, 5.871], [3.081, 8.616, 6.731], [1.469, 10.433, 19.218], [1.632, 9.324, 22.77], [7.611, 10.292, 16.845], [5.132, 9.322, 22.766], [7.379, 7.984, 17.922], [0.628, 8.338, 19.011], [5.83, 1.575, 16.525], [3.383, 2.924, 22.332], [6.632, 5.544, 16.735], [3.278, 10.416, 18.226], [3.393, 10.012, 16.41], [2.855, 2.837, 15.44], [3.385, 4.394, 20.941], [6.884, 4.392, 20.95], [5.941, 3.621, 16.755], [1.641, 6.881, 22.714], [3.363, 6.588, 16.274], [-0.118, 4.397, 20.954], [6.882, 2.92, 22.337], [5.741, 8.811, 15.05], [5.028, 5.894, 19.044], [8.632, 6.88, 22.722], [3.235, 6.341, 18.297], [8.848, 8.628, 16.738], [2.037, 10.106, 13.113], [1.331, 7.433, 14.456], [2.588, 8.276, 18.427], [1.636, 4.072, 22.762], [6.886, 1.667, 20.75], [6.419, 0.151, 15.229], [3.391, 6.922, 20.756], [-0.125, 1.671, 20.756], [8.725, 5.474, 19.073], [5.135, 5.511, 21.238], [-0.12, 9.642, 20.956], [6.885, 6.92, 20.759], [-0.264, 9.657, 17.806], [3.381, 9.642, 20.949], [8.63, 4.071, 22.77], [6.903, 1.104, 18.383], [-0.042, 5.103, 17.916], [3.384, 8.173, 22.343], [-0.018, 1.292, 18.44], [-0.118, 8.175, 22.35], [8.632, 5.512, 21.246], [1.441, 5.955, 19.124], [5.134, 1.628, 22.702], [6.883, 8.172, 22.346], [3.381, 1.667, 20.75], [5.414, 3.917, 14.798], [6.885, 9.639, 20.952], [5.134, 6.878, 22.716], [9.984, 7.657, 13.701], [-0.119, 2.924, 22.34], [9.917, 1.53, 16.486], [5.133, 0.256, 21.233], [-0.116, 6.923, 20.764], [8.63, 9.323, 22.774], [1.631, 0.259, 21.239], [5.13, 4.07, 22.763], [6.987, 6.281, 18.596], [5.119, 0.263, 19.004], [4.754, 0.738, 14.158], [7.184, 3.025, 18.158], [1.631, 1.632, 22.707], [8.631, 0.26, 21.24], [4.215, 2.592, 14.002], [1.636, 5.513, 21.24], [8.004, 0.843, 14.231], [8.629, 1.629, 22.713], [8.688, 0.636, 19.161], [2.041, 4.543, 17.225], [8.408, 7.467, 14.994], [6.225, 6.703, 14.816], [10.121, 7.244, 17.689], [2.249, 1.775, 17.799], [3.543, 9.233, 14.412], [9.956, 0.891, 14.636], [1.959, 5.611, 15.085], [-0.154, 3.246, 18.361], [4.233, 3.575, 17.678], [10.254, 9.03, 12.295], [9.967, 9.436, 15.054]]}, "run_times": ["melt and quench of 2 cells with the learned potential PET-MAD, 64 runs (155 atoms): 2,011 to 4,575 s each on 4 vCPUs (AMD EPYC, Intel Xeon).", "r²SCAN relaxation, 128 runs (155 atoms): 317 to 1,698 s each on 16 vCPUs (AMD EPYC, Intel Xeon).", "HSE06 single point, 4 runs (155 atoms): 602 to 861 s each on 16 vCPUs (AMD EPYC)."]}